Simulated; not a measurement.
{"formula": "Mg2AsN3", "space_group": "Cmc2_1", "property": "relaxed structure and formation energy", "method": {"name": "r²SCAN", "program": "dft", "known_error": "On compounds other than oxides and halides in our tests, it missed measured formation enthalpies by 0.06 eV per atom and volumes by 1.6% on average. Its competing phases and elements may have used one too. Put on one zero, their energies agreed within 0.13 meV per atom in nine of ten, but about one magnetic run in fifty ended in another state."}, "notes": ["A learned potential took the relaxation's first steps, and DFT finished it. No distortion of lower symmetry was looked for, except any that an order of spins or orbitals brings, so the crystal may be unstable against one.", "The hull is built from a list of measured and predicted phases of these elements, in the same method. Most of those were relaxed by a learned potential and then loosely by DFT, which in a few left the potential's cell as it was.", "A label such as N1 counts that element's sites, in the structure's order.", "The formation energy is relative to hcp Mg, black As (not its usual form) and N₂ molecules.", "Our list of phases has no other structure of this formula, so none was compared.", "The gap in r²SCAN is typically 20 to 30% too narrow, by our tests."], "structure": {"cell": {"a": 9.93, "b": 5.745, "c": 5.036}, "sites": [["Mg", "8b", 0.1661, 0.163, 0], ["As", "4a", 0, 0.3334, 0.5005], ["N", "4a", 0, 0.3675, 0.8674], ["N", "8b", 0.1494, 0.1884, 0.4138]], "relaxed_in": "r²SCAN", "before_relaxation": {"source": "a calculated one, made by putting other elements into a structure from the Materials Project or the Crystallography Open Database and relaxing it with the learned potential PET-OMat", "space_group": "Cmc2_1", "cell": {"a": 10.002, "b": 5.792, "c": 5.134}, "sites": [["Mg", "8b", 0.1663, 0.1632, 0], ["As", "4a", 0, 0.3328, 0.4956], ["N", "4a", 0, 0.3657, 0.8623], ["N", "8b", 0.1504, 0.1868, 0.4083]]}}, "values": {"formation_energy_eV_per_atom": -0.656, "energy_above_hull_meV_per_atom": 0, "cohesive_energy_eV_per_atom": 4.1, "band_gap_eV": 3.26, "gap_is_direct": false, "least_direct_gap_eV": 3.44, "density_g_per_cm3": 3.83, "volume_Å3_per_atom": 11.97, "magnetic_order": "none", "dimensions_of_bonding": 3, "is_polar": true, "nearest_neighbours_Å": {"As–N": 1.76, "Mg–N": 2.07}, "neighbours": {"Mg": "4 N (2 at 2.07, 1 at 2.10 and 1 at 2.13 Å) [MgN₄ tetrahedron, angles 102 to 115°]", "As": "4 N (2 at 1.76, 1 at 1.84 and 1 at 1.86 Å) [AsN₄ tetrahedron, angles 105 to 115°]", "N1": "2 As at 1.84 and 1.86 Å (117° apart) and 2 Mg at 2.13 Å", "N2": "1 As at 1.76 Å and 3 Mg (2 at 2.07 and 1 at 2.10 Å)"}, "shortest_distances_of_other_pairs_Å": {"Mg–Mg": 3.14}, "lowest_mixture_of_other_formulas": [{"formula": "Mg3N2", "space_group": "Ia-3", "share_of_atoms": 0.486, "formation_energy_eV_per_atom": -0.922, "structure_is_from": "the Materials Project"}, {"formula": "N2", "space_group": "Pa-3", "share_of_atoms": 0.306, "formation_energy_eV_per_atom": -0.016, "structure_is_from": "the Materials Project"}, {"formula": "MgAs4", "space_group": "P4_12_12", "share_of_atoms": 0.208, "formation_energy_eV_per_atom": -0.305, "structure_is_from": "the Materials Project"}], "energy_above_that_mixture_meV_per_atom": -139}, "notes_on_the_results": {"notes": ["Through its 4 N, Mg shares corners with 7 Mg (Mg–N–Mg 98 to 107°) and 5 As. Through its 4 N, As shares corners with 10 Mg and 2 As (As–N–As 117°).", "The relaxed crystal is itself among the listed phases, one built by analogy with a form of Mg₂SbN₃.", "No moments survive from a start with parallel spins.", "The band gap is indirect, from the zone-boundary point k = (0, 0, 0.5) to Γ. The least direct gap lies at Γ. Here k is in the reciprocal axes of the conventional cell."]}, "run_times": {"relaxation_and_ground_state": ["The learned potential PET-MAD, first guess at the structure, which DFT may not use (12 atoms): 17 s on 4 vCPUs (AMD EPYC).", "r²SCAN single point, 2 runs (12 atoms): 13 s (256 k-points) and 17 s (72 k-points, spin-polarised) on 4 vCPUs.", "r²SCAN relaxation (12 atoms, 72 k-points, 5 steps): 12 s on 4 vCPUs (AMD EPYC).", "r²SCAN single point with band energies, 2 runs (12 atoms, 72 k-points): 13 s (bands at 8 k-points) and 17 s (bands at 84 k-points) on 4 vCPUs (AMD EPYC).", "Together these used 5.9 vCPU-minutes."]}}